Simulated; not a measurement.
{"formula": "Mg3ZnO4", "space_group": "Cm", "property": "point defect", "of": {"defect": "N on O's site", "site": ["O", "2a", 0.3032, 0, 0.3046]}, "method": {"name": "r²SCAN supercell at one k-point, searched from several starting structures in PBEsol, corrected for its size, and set against HSE06's band edges", "program": "VASP 6.6.1, with our DFT code for the band edges and the permittivity, our DFT code for the search for higher spins, and pydefect 0.10.1 for the correction", "known_error": "Twenty-four acceptors' levels were 0.26 eV from measured ones on average, and mostly too deep; formation energies were 0.5 eV off for Schottky and Frenkel pairs, nearly all in halides, and a like calculation of neutral oxygen vacancies was 0.8 eV off."}, "notes": ["The remaining notes are on the crystal's structure and ground state.", "The gap in r²SCAN is typically 20 to 30% too narrow, by our tests."], "caution": "Some of these results are doubtful; see the notes after them.", "structure": {"cell": {"a": 11.656, "b": 3.274, "c": 5.655, "beta": 119}, "sites": [["Mg", "2a", 0, 0, 0], ["Mg", "2a", 0.2488, 0, 0.915], ["Mg", "2a", 0.498, 0, 0.5028], ["Zn", "2a", 0.7461, 0, 0.4172], ["O", "2a", 0.0554, 0, 0.723], ["O", "2a", 0.3032, 0, 0.3046], ["O", "2a", 0.5503, 0, 0.2197], ["O", "2a", 0.8053, 0, 0.8086]], "relaxed_in": "r²SCAN", "starting_structure": "an ordered model of a disordered alloy, made by putting other elements into a structure from the Materials Project or the Crystallography Open Database and relaxing it with the learned potential PET-OMat"}, "values": {"host_band_gap_eV": 4.32, "stable_charges": null, "transition_levels": [{"charges": "+3/+1", "above_valence_band_eV": null, "below_conduction_band_eV": null}, {"charges": "+1/0", "above_valence_band_eV": null, "below_conduction_band_eV": null}, {"charges": "0/-1", "above_valence_band_eV": 2.53, "below_conduction_band_eV": 1.79}], "formation_energy_with_fermi_level_at_valence_band_top_eV": {"+3": null, "+2": null, "+1": null, "0": 2.92, "-1": 5.44}, "formation_energy_with_fermi_level_in_mid_gap_eV": 2.92, "growth_for_these_energies": {"favours_the_defect": "most", "chemical_potentials_from_elements_at_0_K_eV": {"N": -1.03, "O": -3.27}, "in_equilibrium_with": ["the phases into which the crystal would decompose, in its place", "N₂ gas at 1000 K and 1 bar", "elemental Zn", "solid MgO from the Materials Project"]}, "unpaired_electrons": {"+3": null, "+1": null, "0": 1, "-1": 0}, "capture_of_a_carrier": {"charge_before": -1, "captures": "hole", "zero_phonon_line_eV": 2.53, "relaxation_energy_eV": 0.79, "mean_phonon_energy_meV": 60, "huang_rhys_factor": 13.2, "classical_barrier_to_nonradiative_capture_eV": 0.94, "emission_peak_if_radiative_eV": 1.73, "emission_width_at_300_K_eV": 0.57}}, "ground_state": {"method": "r²SCAN", "program": "our DFT code", "energy_above_hull_meV_per_atom": 82, "magnetic_order": "none"}, "notes_on_the_results": {"notes": ["Charges from +3 to −1 were calculated, in a supercell of 72 atoms whose images lie 9.8 Å apart. There, at one mean-value k-point, away from Γ, VASP relaxed 18 defect structures with PBEsol, and then, with r²SCAN, the best at each charge that the defect held. A relaxation stops, often at its first step in the second functional, once it is predicted to gain under 4 meV more in the first or 8 meV in the second, and that gain is counted. One that runs out of steps may have up to 50 meV left. The size correction (after Kumagai and Oba) uses a static permittivity of 5.9 to 7.2 by axis. Of three sites it is on the one that is lowest at a charge of −1, by 0.45 and 0.90 eV in PBEsol. Its other charges were started only there, and on another site its levels may differ. Of the four sites that O has, only three were calculated.", "Aligned by the mean electrostatic potential, HSE06's valence-band top lies 0.88 eV below r²SCAN's, and its conduction-band bottom 0.25 eV above r²SCAN's, whose gap is 3.20 eV with the supercell's settings. Unless it is said below, a deep level stays put while those edges move, so its depth changes by that edge's shift.", "At a charge of −1, it has 2 Zn at 1.90 Å and 2 Mg at 1.97 to 2.00 Å, where O had 2 Mg at 1.98 Å and 2 Zn at 1.99 Å. At a charge of 0, with one unpaired electron and 70% of the atoms' spin on one N, it has 2 Zn at 1.95 Å and 2 Mg at 2.05 to 2.13 Å, where O had 2 Mg at 1.98 Å and 2 Zn at 1.99 Å. At a charge of +1, with two unpaired electrons and 58% of the atoms' spin on one N, it has 2 Zn at 1.96 to 2.00 Å and 2 Mg at 2.17 to 2.22 Å, where O had 2 Mg at 1.98 Å and 2 Zn at 1.99 Å. At a charge of +3, with two unpaired electrons and 68% of the atoms' spin on one N, it has 1 O at 1.31 Å and 1 Mg at 2.18 Å, where O had 2 Mg at 1.98 Å and 2 Zn at 1.99 Å, and lies 1.4 Å off the site, and one Mg atom has moved 0.8 Å away from the defect's site.", "These energies put the crystal 82 meV per atom above its competing phases of other formulas, so it is taken as level with them, which narrows the chemical potentials' range or fixes them.", "Where a closed shell's last filled and first empty orbitals lay close in energy and were at least partly localised, our DFT code relaxed it in r²SCAN both without spin and as a triplet. For the charge of +3, where they lay 0.38 eV apart, the triplet was then relaxed in VASP too, and there it lies 0.86 eV lower than the closed shell, and so takes its place. No state with opposed spins and no net moment was sought.", "At a charge of −1 the defect can capture a hole from the valence-band top, which frees 2.53 eV. The atoms then move, by 1.6 amu^½ Å in mass-weighted distance, and give 0.79 eV to phonons, so the emission peaks at 1.73 eV. Of that relaxation, 0.34 eV is the correction for the cell's size, mostly for the ions' polarisation beyond it. The motion and its forces are only those within the cell. By the forces that set off that motion, the phonons' mean energy is 60 meV, and so the Huang–Rhys factor is 13. That makes the band 0.51 eV wide at half its height in the cold, and 0.57 eV at 300 K. The two states' parabolas cross 0.94 eV up, which is the classical barrier to capture without light. Any error in HSE06's gap passes into these energies. Stiff modes rule the phonons' mean energy, so the Huang–Rhys factor is a lower bound. The hole is taken from its band's edge, though by this method it first traps itself in this crystal, by 0.32 eV, which would lower the zero-phonon line by as much. In our tests in GaN, this method's emission peaks were 0.15 to 0.9 eV too low.", "Where this defect's charge is +3 or +2, an atom has left its site, or a carrier lies some way off, so the defect has no clear centre. The size correction's point charge is then put at whichever of several places, among the defect's parts, makes the correction largest. One point charge describes so extended a defect only roughly, so those energies and their levels are less sure.", "This method gives each carrier all of its band edge's move from r²SCAN to HSE06, or none of it, though a carrier may really take a part. Carriers that several atoms near the defect share are given none, which may leave the calculated state too low at a charge of +3 and +1. So the energy at a charge of +1 turns on that, and isn't settled. That leaves the list of stable charges and the levels (+3/+1) and (+1/0) unsettled.", "N₂ and O₂ are taken as no richer than at 1000 K and 1 bar, and all else is at 0 K. No growth is in equilibrium with so unstable a crystal. Its own atoms' chemical potentials are on average 0.08 eV higher than those that are used, and one element's may be several times that, which would shift the formation energies, but not the levels.", "The size correction reaches 2.9 eV, so the energy at a charge of +3 is less sure. By this method, the last hole at a charge of +3 is bound hardly more deeply, if at all, than one that traps itself in the perfect crystal, which gains 0.32 eV with its self-interaction avoided. So it may belong or pass to the host, and that charge may not be stable. Each charge's spin was chosen in PBEsol, unless a triplet was run as above, and at a k-point that splits degenerate levels, so a higher one may be the true one. Only the nearest neighbours are listed, so longer bonds may be left out. HSE06 often makes so wide a gap too narrow, by a few tenths of an eV or, in the widest, by over 2 eV, so levels may lie further from one edge or both than is given, and one just inside the true gap may be missed. The edges' error also passes into the formation energies of charged states, and of those with a shallow or localised carrier.", "With two or more holes, this defect may have a lower structure than the search found, since the atoms around it can then bond or move in more ways than were tried. So the values that this is likeliest to change aren't given, and the others are for the structures that were found.", "The remaining notes are on the crystal's structure and ground state.", "Another structure of this formula, one from the Materials Project in space group Pm-3m, lies 60 meV per atom below the crystal."]}, "run_times": {"this_property": ["Our DFT code, r²SCAN single point (8 atoms, 96 k-points): 5 s on 4 vCPUs (AMD EPYC).", "Our DFT code, HSE06 single point (8 atoms, 48 k-points): 14 s on 16 vCPUs (AMD EPYC).", "Our DFT code, r²SCAN single point with band energies (8 atoms, 225 k-points, bands at 4 k-points): 7 s on 4 vCPUs (AMD EPYC).", "Our DFT code, r²SCAN DFPT Γ-point phonons, permittivity and Born charges with their ground state (8 atoms, 96 k-points, further k-points of its own for the field's response): 18 s on 16 vCPUs (Intel Xeon).", "pydefect, finite-size charge corrections, 23 runs: 2 to 4 s each on 4 vCPUs, summing to 57 s.", "Our DFT code, r²SCAN relaxation of a supercell's atoms, to compare its spins, 2 runs (72 atoms, 1 k-point): 45 s (2 steps) and 3.0 min (spin-polarised, 3 steps) on 4 vCPUs (Intel Xeon).", "Its runs, timed or not, include those on the perfect crystal, and any on an element, but not those behind its hull of competing phases."]}}